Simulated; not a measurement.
{"formula": "Y2Rh5As2", "space_group": "P4/mmm", "property": "orbital make-up of the electronic states", "method": {"name": "r²SCAN, with Löwdin's projections of the states", "program": "our DFT code", "known_error": "In our tests on 61 crystals, our DFT code and VASP agreed within 0.05 eV on a centre and 1 point on a share nine times in ten, but another choice of orbitals often changes a share by 10 to 60% of itself, and typically moves a centre by 0.1 eV, or by 0.3 for an early metal's d and 0.7 for a metal's p."}, "notes": ["Our DFT code projects the states on free atoms' orbitals, made orthogonal by Löwdin's method, and our own script averages over energy, so counts and shares are approximate.", "A shell's centre is the mean energy of the middle 80% of its filled states, over all its element's atoms, and its marks are the means around their 10% and 90% points. Its count includes its share of the bonds, so a formally empty shell has one too.", "Energies are from the Fermi level, and states are counted down to −12 eV, or −17 for Y 4d, As 4s and As 4p. A shell may have gaps between its marks, so its centre is a mean and needn't be a level. Weight in a distant band can pull a mark far out, and the centre too.", "Densities of states are of both spins, and are converged to about 5%, except beside narrow peaks and in dips. Those at the Fermi level are averaged over about 0.1 eV, so beside a steep edge they take in its tail.", "The rest of the states lies in shells that aren't named, such as most elements' outer s, or in no orbital, as between the atoms. Most metals' empty p shells aren't projected on, so their neighbours' counts and shares take in part of that weight.", "The d shell of Y is wide enough to take in part of the neighbours' states, so its weight in the filled states and at the Fermi level can be too high."], "values": {"filled_shells": {"Y 4d": {"electrons_per_atom": 2.0, "centre_eV": -2.68, "lower_mark_eV": -6.3, "upper_mark_eV": -0.6}, "Rh 4d": {"electrons_per_atom": 8.3, "centre_eV": -2.42, "lower_mark_eV": -4.5, "upper_mark_eV": -0.8}, "As 4s": {"electrons_per_atom": 1.5, "centre_eV": -12.49, "lower_mark_eV": -13.7, "upper_mark_eV": -7.2}, "As 4p": {"electrons_per_atom": 3.4, "centre_eV": -4.91, "lower_mark_eV": -6.7, "upper_mark_eV": -1.3}}, "states_at_the_fermi_level_per_eV_per_atom": 0.46, "mean_states_per_eV_per_atom_in_ranges_from_the_fermi_level": {"−1.5 to 0 eV": 1.01, "−0.3 to 0 eV": 0.67, "0 to 0.3 eV": 0.33, "0 to 1.5 eV": 0.38}, "shares_at_the_fermi_level_percent": {"Rh 4d": 69, "Y 4d": 10, "As 4p": 7, "As 4s": 1, "the rest": 14}, "states_at_the_fermi_level_per_eV_per_atom_of_its_element": {"Y 4d": 0.21, "Rh 4d": 0.56, "As 4s": 0.019, "As 4p": 0.14}}, "structure": {"cell": {"a": 4.18, "c": 8.798}, "sites": [["Y", "1a", 0, 0, 0], ["Y", "1b", 0, 0, 0.5], ["Rh", "1c", 0.5, 0.5, 0], ["Rh", "4i", 0, 0.5, 0.2308], ["As", "2h", 0.5, 0.5, 0.3541]], "relaxed_in": "r²SCAN", "starting_structure": "a calculated one from the Alexandria database"}, "ground_state": {"method": "r²SCAN", "program": "our DFT code", "energy_above_hull_meV_per_atom": 48, "magnetic_order": "none"}, "notes_on_the_results": {"notes": ["Within 1.5 eV of the Fermi level the density of states, per eV and atom and averaged over about 0.1 eV, is highest (1.46) at −1.45 eV. Within 1.5 eV of the Fermi level it is lowest (0.26) at +1.40 eV."]}, "run_times": {"this_property": ["Our DFT code, r²SCAN single point with density of states (9 atoms, 324 k-points, 2,048-point k-mesh for the density of states): 18 s on 16 vCPUs (AMD EPYC)."]}}